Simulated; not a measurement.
{"formula": "PtBiAs", "space_group": "P2_13", "property": "band gap", "method": {"name": "HSE06, without phonons or spin–orbit coupling, but for the values that name the coupling", "program": "dft", "known_error": "In our tests HSE06 closed several narrow gaps, of up to 0.3 eV, and an optical one of 0.75 eV. A zero can also be false where the real crystal has a lower symmetry."}, "values": {"band_gap_eV": 0.0, "band_gap_with_spin_orbit_eV": 0.0}, "structure": {"cell": {"a": 6.392}, "sites": [["Pt", "4a", 0.2696, 0.2696, 0.2696], ["Bi", "4a", 0.6259, 0.6259, 0.6259], ["As", "4a", 0.8724, 0.8724, 0.8724]], "relaxed_in": "r²SCAN", "starting_structure": "a guess, made by putting other elements into another crystal's structure, and relaxing or resizing it with learned potentials"}, "ground_state": {"method": "r²SCAN", "program": "dft", "energy_above_hull_meV_per_atom": 56, "band_gap_eV": 0.0, "band_gap_with_spin_orbit_eV": 0.0, "magnetic_order": "none"}, "notes_on_the_results": {"notes": ["The valence and conduction bands overlap, by at least 0.42 eV.", "When HSE06 is made self-consistent with spin–orbit coupling, any gap is still under 0.05 eV."]}, "run_times": {"this_property": ["HSE06 single point with band energies (12 atoms, 54 k-points, bands at 6 k-points): 26 s on 16 vCPUs (AMD EPYC).", "HSE06+SOC single point with band energies (12 atoms, 54 k-points, bands at 3 k-points): 14 min on 32 vCPUs (Intel Xeon).", "Together these used 7.5 vCPU-hours."]}}